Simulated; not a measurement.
{"formula": "Ni5Ge", "space_group": "Cmmm", "property": "magnetocrystalline anisotropy and orbital moments", "method": {"name": "r²SCAN with spin–orbit coupling, in the projected form, by second variation, summed by tetrahedra", "program": "dft", "known_error": "On 20 ferromagnetic metals in our tests, given their measured structures and orders, it had the measured easy direction for 16 and the anisotropy constant within a factor of two for 10, but another order can reverse its sign. r²SCAN has no unique form for spins that can tilt. On 60 random magnets with small cells, in the DFT code but with smearing, older PAW data and coarser k-meshes, the spin–orbit part in its multicollinear form, which we trust less, differed from the projected form's by a median of 21%, and had the other sign for 6. In the projected form, second variation came within 10% of self-consistent runs for 56 of the 58 of those that had both."}, "notes": ["The anisotropy field is 2K/M, the magnetic hardness is √(K/μ₀M²), and the bound on the energy product is for a coercivity as large as that field.", "The anisotropy is for 0 K, and includes the dipolar energy. We haven't tested the orbital moments against measurements.", "An element's sites are numbered as they come in the structure.", "The remaining notes are on the crystal's structure and ground state.", "r²SCAN can give a metal moments that are too large, or that the real one lacks, and can choose the wrong order."], "values": {"anisotropy_constant_MJ_per_m3": 0.57, "anisotropy_energy_meV_per_magnetic_atom": 0.046, "easy_axis": "b", "hard_axis": "a", "direction_is_clear_of_the_k_point_error": true, "anisotropy_field_T": 3.7, "magnetic_hardness_parameter": 2.19, "bound_on_the_energy_product_kJ_per_m3": 30, "spin_magnetisation_T": 0.39, "orbital_moments_μB": {"spins along b": {"Ni1": 0.016, "Ni2": 0.031, "Ni3": 0.04}, "spins along c": {"Ni1": 0.018, "Ni2": 0.025, "Ni3": 0.03}}}, "structure": {"cell": {"a": 3.554, "b": 10.431, "c": 3.522}, "sites": [["Ni", "2a", 0, 0, 0], ["Ni", "4i", 0, 0.3315, 0], ["Ni", "4j", 0, 0.1662, 0.5], ["Ge", "2c", 0.5, 0, 0.5]], "relaxed_in": "r²SCAN", "starting_structure": "a calculated one from the Alexandria database"}, "ground_state": {"method": "r²SCAN", "program": "dft", "energy_above_hull_meV_per_atom": 35, "magnetic_order": "ferromagnetic"}, "notes_on_the_results": {"notes": ["Spin–orbit coupling is added to the collinear state by second variation. In r²SCAN the spin moments within atomic spheres are Ni1 0.42, Ni2 0.46, Ni3 0.54 μB.", "The easiest direction is b. Spins along c cost 0.046 meV per magnetic atom more, and along a, the hardest, 0.066. The barrier between the first two is K = 0.57 MJ/m³, to within about 0.07 from the k-points and how they are summed.", "In meV per magnetic atom, the energy along c less that along b is made of +0.044 from spin–orbit coupling in second variation with smearing, +0.002 from removing the smearing and +0.000 from the dipolar fields between the atoms (without a sample's shape). Half the change in each element's spin–orbit energy is Ni +0.043, Ge +0.000. That splits what two elements cause together equally between them, and would add up to the first part if second order were exact.", "Orbital moments are means over a site's atoms, projected on orthogonalised (Löwdin) atomic orbitals, in second variation, and positive where parallel to the atom's spin.", "The dipolar part is summed over the spin density of the run without spin–orbit coupling. It leaves out each atom's field on itself, taking an atom to be all the points that lie nearest to it.", "In its projected form, r²SCAN sees the spin density only along the direction that is being tested, so a tilt of the spins away from that direction has no exchange field.", "The finest k-mesh has 5,184 points. The directions' energies are summed on it by tetrahedra, which have no smearing but converge more slowly with the k-mesh. The density, the spin and orbital moments and the elements' shares have a Gaussian smearing of 0.1 eV. The PAW data and the cutoff, of 528 eV, are the defaults of the DFT code."]}, "run_times": {"this_property": ["r²SCAN single point (6 atoms, 648 k-points, spin-polarised): 22 s on 4 vCPUs (Intel Xeon).", "NumPy and SciPy, dipolar sum over the spin density: 4 s on 4 vCPUs (Intel Xeon).", "r²SCAN single point with force-theorem magnetic anisotropy, continued from the converged state (6 atoms, 648 k-points, 5,184-point k-mesh for the non-self-consistent bands, spin-polarised): 3.5 min on 4 vCPUs (Intel Xeon).", "Together these used 16 vCPU-minutes."]}}